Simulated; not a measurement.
{"formula": "Nd8CoGa3", "space_group": "P6_3mc", "property": "magnetic moments under pressure", "method": {"name": "r²SCAN, from cells of slightly less and more volume with the shape and atoms relaxed, at 0 K", "program": "our DFT code", "known_error": "In our tests of r²SCAN on three strongly magnetic metals, the net moment's fall with pressure was within 12% of the measured one in two of them, but three times too small in YFe₂, and in 29 crystals whose d ln m/d ln V was 1 or more, another meta-GGA found no magnetic order in half, and typically differed by a factor of two in the rest; none of those tests used our PAW files with 4f in the core."}, "notes": ["The remaining notes are on the crystal's structure and ground state.", "Nd is calculated as trivalent, with its 4f electrons held in the core, so their moment and levels are left out. Its PAW file is pslibrary's, regenerated with an added f projector that was set by agreement with VASP.", "r²SCAN can give a metal moments that are too large, or that the real one lacks, and can choose the wrong order."], "caution": "The crystal's structure or ground state is in some doubt; see the notes after the results.", "values": {"log_moment_slope_with_log_volume": 3.41, "hydrostatic_bulk_modulus_GPa": 44.0}, "structure": {"cell": {"a": 10.408, "c": 7.09}, "sites": [["Nd", "2a", 0, 0, 0], ["Nd", "2b", "1/3", "2/3", 0.1054], ["Nd", "6c", 0.1707, 0.8293, 0.7834], ["Nd", "6c", 0.4629, 0.5371, 0.4854], ["Co", "2b", "1/3", "2/3", 0.7179], ["Ga", "6c", 0.1643, 0.8357, 0.2366]], "relaxed_in": "r²SCAN", "starting_structure": "a calculated one from the Materials Project"}, "ground_state": {"method": "r²SCAN", "program": "our DFT code", "energy_above_hull_meV_per_atom": 0, "magnetic_order_without_4f_moments": "ferrimagnetic", "kind_of_order_is_decided_in_this_method": false}, "notes_on_the_results": {"notes": ["With 2% less and more volume (steps of 0.02 in ln V), and the shape and atoms relaxed, in the same magnetic order, the pressure changes by +0.91 and −0.85 GPa, which is a bulk modulus of 44.0 GPa. Each 1% of volume changes a by 0.15% and c by 0.69%.", "The integral of the spin density's size, which is 0.19 μB per atom, changes by −6.80% when squeezed and by +6.83% when stretched, so d ln m/d ln V is 3.41. The net moment changes by +0.021 and −0.016 μB per formula unit.", "The remaining notes are on the crystal's structure and ground state.", "The magnetic order is undecided, since the lowest states are too close to rank with confidence."]}, "run_times": {"this_property": ["Our DFT code, r²SCAN relaxation in a fixed cell, 7 runs (24 atoms, 175 k-points, spin-polarised): from 2.1 min (1 step) to 4.0 min (5 steps) on 16 vCPUs, summing to 20 min."]}}